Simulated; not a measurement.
{"film": "amorphous SnO₂", "defect": "one added H", "series": "Added H atoms in amorphous SnO₂, from site to site", "method": "Plane-wave PAW DFT in our DFT code, at the one k-point (¼, ¼, ¼) and at the film's own fixed lattice. r²SCAN found the structures, with the middle of a smooth cutoff at 330 eV in the searches and then at 540 eV. HSE06, DD-PBE0 and HISS are single points at those structures, at 510 eV. DD-PBE0 has 1/ε∞ = 0.259 of exact exchange, by the film's calculated ε∞, and HISS is a double range-separated hybrid. An even number of electrons was relaxed without spin, and then tested for a lower magnetic state in r²SCAN, but in the hybrids only at saddles with a narrow gap. \"HSE06, relaxed\" is no single point, but has each structure converged again in HSE06. At each charge DFT relaxed starting structures about the site, and for a full shell that stayed there a learned potential proposed more. The lowest form at the site was taken, which needn't be the lowest in the cell. Where hops were searched, it then settled, step by step, into any lower minimum that it reaches with its electrons kept, either over less than 0.2 eV or, if that minimum is no hop away, by a way no higher than its lowest hop. Values are for the settled form unless they say otherwise. H was searched throughout one sphere, of radius 3.5 Å about an O, so its forms lie at different places. At +1 it's a hydroxyl. At −1 it was searched as H⁻ on metal, and separately as a hydroxyl beside two electrons that metals trap within 4.2 Å of the H, and a level takes the lower of those in each method unless it says otherwise. That second search mostly began by drawing two metals together as the O between them made way, or by making room for a lone pair on any Sn, Sb or Ge. It had no learned potential, hops or settling, so how fast its form arises is unknown, and charge 0 wasn't started from it. A formation energy has the Fermi level at the conduction edge, counts O from ½O₂ and H from ½H₂ at rest, and has Kumagai and Oba's correction for a charge's images. A level (q/q′) is the Fermi level at which those charges tie. Levels are counted from the same method's conduction edge in the perfect cell, with its atoms at rest, so a negative one is in the gap and a positive one in the band. That edge is at Γ, from a 2×2×2 mesh. Electrons that spread over more than a quarter of the atoms are the band's, and give no value. Atoms' shares and charges, lengths and harmonic wavenumbers are r²SCAN's. A free energy adds the ideal gas and three modes for each atom that comes or goes, and no other change in the film's vibrations or edges. To see whether the glass itself had relaxed, each full shell's form was undone, with any missing O put back in the best of up to 25 holes. A form one hop away wasn't, and may include such a gain. It's the end of one of the lowest few hops, and others may end lower. A metal counts as bonded to O and to H within 2.6 and 2.35 Å for Sn. A bond to O is broken or made if it passes that by 0.15 Å on both sides. Coordinates are in Å from the O, the vacant site, the H or the middle of two H.", "film's_making": "The film is modelled by 6 cubic and periodic cells of 156 atoms, with no surface and no hydrogen of their own. They're fully oxidised (Sn at +4), so no cation dopes them, and they have no carriers. A learned potential cooled each from a melt, at 30 K/ps from 1,900 to 700 K, at no pressure. r²SCAN relaxed the cells to zero pressure, though a cube keeps a shear stress, mostly of 1 to 2 GPa, and aged them: it put a vacancy (neutral, and +2) or a proton at each O, or a hydride beside each metal atom, relaxed, undid that and relaxed again, and kept forms that were over 0.04 eV lower with no O–O or metal–metal bond. A wider search can still find lower ones. A sputtered or ALD film isn't made so, and its structure may differ.", "known_errors": "A random sample of defects was repeated, across some tens of amorphous oxides of In or Sn with various other cations. At the same structures, 34 r²SCAN levels differed in VASP by 0.03 eV, and 70 formation energies by 0.05 (root mean squares; 2 and 4% of the gap). From each method's conduction edge, 136 levels lay on average 0.53 eV higher in r²SCAN than in the RPA with G₀W₀'s edge, and 0.38 higher in HSE06 (20 and 14% of G₀W₀'s gap). DD-PBE0's and HISS's differed from the RPA's by 2 and 4% of it (root mean squares), though their gaps are 19 and 23% wider. None of those was a one-electron level, or that of a hydroxyl's own search. At 16 sites in ten oxides with other cations than In, Ga and Zn, about 50% more starts were added to r²SCAN's search for a hydroxyl at −1. Fourteen kept their energy within 0.05 eV. One came out 0.09 eV higher, and one 0.74 lower, which lowers its level by about a third of r²SCAN's gap. The following tests are of the same methods in amorphous In–Ga–Zn oxides. At 34 sites r²SCAN's search was repeated with twice the effort and another seed. Of their 60 forms, 49 kept their energy within 0.05 eV. Seven came out lower, by up to 0.4 eV (about 30% of r²SCAN's gap), and four higher, by up to 0.75. Forms in five compositions were relaxed again in cells eight times as large, in r²SCAN at the lower cutoff and with no new search. Some bare vacancies then gave their electrons to the band, and fell by 0.4 to 1.5 eV (30% of r²SCAN's gap or more), so the small cell can hold forms that a film wouldn't. They were all three neutral ones whose filled level lay within 0.3 eV of the conduction edge, three of 13 from there to 0.7, and seven of nine at +1 within 0.6, but none of 13 deeper forms. With electrons kept at the defect, 39 levels moved by 0.05 eV (root mean square; 4% of that gap), and 81 formation energies by 0.06, but 20 others, in which more than five atoms move over 0.5 Å, by 0.18 (15%). Those tests were made before the hydroxyl was searched at −1. With about twice the starts its energy stayed within 0.05 eV at 17 of 24 sites, fell at six, by up to 0.3 eV (about 25% of r²SCAN's gap), and rose at one, by 0.4. A site then also starts from the whole cell's other minima, which lowered about one in eight, by a median of 0.3 eV and up to 1.2. Others may be missed by as much. In cells eight times as large, 20 forms with two electrons trapped beside one H were relaxed again too. Five of the nine whose filled level lay over r²SCAN's conduction edge or within 0.3 eV of it gave them to the band, but none of 11 deeper ones. With their electrons kept, their levels moved by 0.05 eV (root mean square; 3% of r²SCAN's gap). With the hydroxyl, 13 r²SCAN levels differed in VASP by 0.02 eV (2% of the gap), and 11 lay on average 0.57 eV over the RPA's, HSE06's 0.36 over, DD-PBE0's 0.04 under and HISS's 0.06 over (19, 12, 1 and 2% of G₀W₀'s gap). The correction for images puts its whole charge at the H, which by a model of two point charges lowers its level by about 0.02 eV.", "lab_check": "Nothing that this method gives for defects in this film has been checked against measurements. Against six measured amorphous oxides with Sn or Mg, HSE06's gaps were on average 31% too narrow, and HISS's and DD-PBE0's 12 and 15% off (root mean squares). What follows is of the same method in oxides of In, Ga and Zn alone. We found no measured thermodynamic level or formation energy of this defect in an amorphous film, so those and their trends with composition are unchecked. r²SCAN and HSE06 make H a shallow donor in crystalline ZnO, In₂O₃ and β-Ga₂O₃, as H or muonium is observed to be, while DD-PBE0 and HISS put its (+1/−1) level 0.3 eV under β-Ga₂O₃'s conduction edge. In dense amorphous InGaZnO₄ each method makes the lowest H⁺ stabler than the lowest H⁻ up to the conduction edge, in all eight cells, and in HSE06 no neutral atom was stable at any of 58 sites, as measured carriers and muons imply. A hydroxyl beside two trapped electrons, which was searched after that check, is stabler than the cell's lowest H⁺ at the edge in one of them in DD-PBE0 and HISS, and in none in r²SCAN or HSE06. With no bar set, H⁻'s filled level there (at the 50 or so sites where it stood out from the valence band) was on average 27% shallower in HSE06 than a measured state that grows with H but may be OH's, and 3 to 6% deeper in HISS and DD-PBE0. Five of hydrogen's harmonic wavenumbers in crystalline ZnO and In₂O₃ were 5.3% from measured ones in r²SCAN (root mean square, with the stretches' anharmonicity taken out), which just misses our bar of 5%. HSE06's gap of amorphous InGaZnO₄ is 21% under measured ones, and DD-PBE0's and HISS's are 8 to 9% over.", "cell": {"atoms": "Sn52 O104", "side_Å": 12.68, "film's_density_g/cm³": 6.41}, "site": "cell 1, site 122, an O that was chosen at random, apart from its cell's others", "cell's_gap_eV": {"r²SCAN": 0.97, "HSE06": 1.98, "DD-PBE0": 2.77, "HISS": 2.97, "HSE06, relaxed": 2.14}, "calculated_static_permittivity_in_the_correction": 13.4, "charges": [{"charge": "+1", "starting_structures": "56, of which 7 went to another place or bonding", "hydrogen_is": "a hydroxyl", "hydrogen": [{"nearest_O_Å": 0.976, "next_O_Å": 2.01, "between_those_O_Å": 2.84, "nearest_O's_metals": "Sn at 2.08 Å (6 O), Sn at 2.16 Å (6 O)", "Bader_charge_e": 0.62}], "from_the_chosen_site_Å": 3.82, "film's_change": {"furthest_move": "O by 0.24 Å"}, "atoms_within_3.5_Å_xyz": "H 0.00 0.00 0.00; O -0.33 -0.90 0.16; O 0.61 1.65 0.97; O -0.57 1.75 -1.41; Sn 1.30 -2.28 0.49; O 2.18 -0.75 1.35; Sn -1.49 -1.85 -1.29; O -0.07 -0.76 -2.68; Sn -1.13 2.60 0.24; O -1.82 0.31 2.31; O 2.15 -1.92 -1.27; Sn 0.04 1.14 2.94; O -2.61 -0.26 -1.85; Sn 2.30 -0.31 -2.33; O 2.85 1.30 -1.00; O -0.28 -3.28 -0.59; Sn -1.34 0.93 -3.03", "H's_wavenumbers_cm⁻¹": [3557, 958, 728], "formation_energy_eV": {"r²SCAN": -1.94, "HSE06": -1.81, "DD-PBE0": -1.48, "HISS": -1.51, "HSE06, relaxed": -1.73}, "of_which_the_images'_correction_in_r²SCAN_eV": 0.12}, {"charge": "0", "searched_without": "any start from the hydroxyl beside trapped electrons, which with one electron may be a form too, and the lowest", "starting_structures": "2, of which 1 trapped their charge elsewhere in the film and 1 gave electrons to the conduction band", "no_form": "r²SCAN found none here, and the hybrids weren't tried."}, {"charge": "−1", "searched_as": "H⁻ on metal", "starting_structures": "41, of which 25 gave electrons to the conduction band", "hydrogen_is": "H on metal", "hydrogen": [{"nearest_O_Å": 2.337, "its_metals": "Sn at 1.71 Å (5 O)", "Bader_charge_e": -0.31}], "from_the_chosen_site_Å": 3.15, "film's_change": {"furthest_move": "O by 0.37 Å"}, "atoms_within_3.5_Å_xyz": "H 0.00 0.00 0.00; Sn -0.27 0.88 1.44; O -1.77 -0.04 -1.52; O -1.04 -0.82 2.33; O 0.84 2.44 0.85; O 1.58 -0.18 2.28; O 1.88 -0.58 -2.09; O 1.08 -2.62 0.53; O -2.06 1.93 0.73; O -0.95 -2.69 -1.07; Sn 1.19 -2.36 -1.54; O -0.15 2.40 -1.96; O -3.07 -1.15 0.34; Sn 0.68 -2.03 2.51; Sn -3.29 0.80 -0.49; O 3.35 -0.85 0.18", "H's_wavenumbers_cm⁻¹": [1924, 717, 631], "highest_filled_Kohn–Sham_level_with_over_8%_on_H,_where_near_or_over_the_valence_edge_eV": {"HSE06": -1.68, "DD-PBE0": -2.45, "HISS": -2.52, "HSE06, relaxed": -1.74}, "formation_energy_eV": {"r²SCAN": 1.28, "HSE06": 1.13, "DD-PBE0": 0.78, "HISS": 0.65, "HSE06, relaxed": 1.07}, "of_which_the_images'_correction_in_r²SCAN_eV": 0.11, "to_add_for_a_free_energy_eV": {"for its H, against 0.05 bar of H₂": {"100 °C": 0.32}}}, {"charge": "−1", "searched_as": "a hydroxyl beside two trapped electrons", "starting_structures": "121, of which 11 went to another place or bonding, 69 gave electrons to the conduction band and 7 trapped their charge elsewhere in the film", "hydrogen_is": "a hydroxyl", "hydrogen": [{"nearest_O_Å": 0.993, "next_O_Å": 1.69, "between_those_O_Å": 2.63, "nearest_O's_metals": "Sn at 2.09 Å (6 O), Sn at 2.13 Å (6 O)", "Bader_charge_e": 0.64}], "trapped_electrons": {"of_the_highest_filled_level": "Sn with 4 O has 36% (and gains 0.98 e)"}, "from_the_chosen_site_Å": 2.98, "film's_change": {"furthest_move": "Sn by 2.27 Å", "move_over_0.5_Å": "2 Sn and 5 O", "bonds_broken": "5 Sn–O", "bonds_made": "4 Sn–O"}, "atoms_within_3.5_Å_xyz": "H 0.00 0.00 0.00; O -0.20 -0.93 -0.30; O 0.71 1.21 0.94; Sn 1.51 -1.73 -1.29; Sn -0.22 -2.35 1.23; O 0.29 2.25 -1.67; O 0.96 -1.20 2.47; O 2.83 -0.56 -0.41; Sn 0.22 0.91 2.89; Sn 2.80 0.70 1.09; O 1.42 -0.49 -2.88; Sn 0.90 3.13 -0.01; O -3.28 0.51 0.28; O 1.41 -3.07 0.22; O -1.83 0.69 2.77; O -1.91 -1.99 2.08", "H's_wavenumbers_cm⁻¹": [3178, 1129, 879], "trapped_electrons'_Kohn–Sham_level_eV": {"r²SCAN": 0.04, "HSE06": -0.41, "DD-PBE0": -1.12, "HISS": -0.83}, "formation_energy_eV": {"r²SCAN": 0.6, "HSE06": 0.2, "DD-PBE0": -0.13, "HISS": -0.15}, "of_which_the_images'_correction_in_r²SCAN_eV": 0.09, "relaxed_at_+1,_in_r²SCAN_at_the_lower_cutoff": {"over_the_form_given_at_+1_eV": 1.12, "film's_furthest_atom_from_its_first_place_Å": 2.82}}], "level_(+1/−1)_from_the_conduction_edge_eV": {"r²SCAN": 1.27, "HSE06": 1.01, "DD-PBE0": 0.68, "HISS": 0.68}, "that_level_with_each_form_at_−1_eV": {"searched as H⁻ on metal": {"r²SCAN": 1.61, "HSE06": 1.47, "DD-PBE0": 1.13, "HISS": 1.08, "HSE06, relaxed": 1.4}, "searched as a hydroxyl beside two trapped electrons": {"r²SCAN": 1.27, "HSE06": 1.01, "DD-PBE0": 0.68, "HISS": 0.68}}, "stable_charge_at_the_conduction_edge,_before_any_hop": {"r²SCAN": "+1", "HSE06": "+1", "DD-PBE0": "+1", "HISS": "+1"}, "those_methods_agree_on_it": true, "notes": ["At charge +1, it settled outside the places or the bonding that were searched, and the values are for where it went.", "In the second form at −1, in r²SCAN, the highest filled level lies over the conduction edge or within 0.3 eV of it, so in a larger cell the band may take its electrons.", "In the second form at −1, relaxing in HSE06 led to another structure, with a move of 0.9 Å, so that has no value.", "In the second form at −1, a start whose charge was trapped further off, and so doesn't count as this defect's, lay 0.7 eV lower in the search.", "In the second form at −1, the film doesn't go back once the defect is undone, but in r²SCAN stays 1.51 eV over where it began."], "note_on_the_runs": "A run of rough relaxations has up to four, with the time of all and the steps of the longest.", "run_times": ["rough r²SCAN relaxations of a search, in our DFT code, 65 runs (156 to 157 atoms): 56 to 2,774 s each on 4 vCPUs (AMD EPYC, Intel Xeon).", "relaxations with a learned potential, and not DFT, 2 runs (157 atoms): 6 to 7 s each on one shared H100.", "r²SCAN relaxation and single point, in our DFT code, 5 runs (156 to 157 atoms): 168 to 633 s each on 8 vCPUs (AMD EPYC, Intel Xeon).", "single points in HSE06, DD-PBE0, HISS, with the search for lower states, in our DFT code, 3 runs (157 atoms): 886 to 1,156 s each on 16 vCPUs (AMD EPYC, Intel Xeon).", "HSE06 relaxation and single point, in our DFT code, 3 runs (157 atoms): 326 to 745 s each on 16 vCPUs (AMD EPYC).", "r²SCAN force constants by finite differences, in our DFT code, 3 runs (157 atoms): 347 to 615 s each on 8 vCPUs (AMD EPYC, Intel Xeon).", "the molecule H₂ in each method, in our DFT code (2 atoms): 61 s on one H200.", "single points in HSE06, DD-PBE0, HISS, with the search for lower states, in our DFT code (156 atoms): 46 s on one H100.", "HSE06 relaxation and single point, in our DFT code (156 atoms): 20 s on one H100.", "single points in r²SCAN, HSE06, DD-PBE0, HISS, with the search for lower states, in our DFT code (156 atoms): 149 s on one H100.", "single points in HSE06, with the search for lower states, in our DFT code (156 atoms): 34 s on one H100."]}